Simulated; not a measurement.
{"what": "The least recoil energy that knocks Ru off a surface, as in sputtering and in the ion step of plasma atomic layer etching", "surface": "bare Ru(10-10), then modified (added O: 16 in the cell, or 17.4 per nm²)", "kick": "It's given to the Ru atom, along the outward normal.", "series": "Other records change the material, its ending, the modifier, its coverage, the kicked atoms or the angle.", "method": "Born–Oppenheimer molecular dynamics in plane-wave PAW DFT, with r²SCAN in VASP, a cutoff of 400 eV and no dipole correction. It has a shifted 2×2 mesh, Gaussian smearing of 0.2 eV, whose free energy it follows, and the PAW files O and Ru.", "search": "The kicked atoms are given one common velocity, and the rest start still, at 0 K. Velocity Verlet moves them on VASP's forces, with no thermostat and a time step that keeps each move under about 0.1 Å. As bonds stretch, the electrons are solved again from spin-polarised starts, and a lower state is taken. A trial near the threshold then goes back to about where that state became the lower. The energy that it still gains is added to the outward motion of the kicked atoms and their ligands. A trial ends once the leading atom has turned back, or has come clear, with whatever it carries, by 2.5 Å more than the covalent radii's sum and at least 4 Å, or by 0.8 Å less once it's over the whole slab and pulled by under 0.2 eV/Å. One that does neither in 1.6 ps or 700 steps, or that nears the slab's next image, counts as not leaving. One that is clear counts as leaving if it has energy to spare. That is its kinetic energy along the normal, less the binding that remains and the numerical drift of the total energy, of which a hot molecule, or one with atoms that weren't kicked, is charged only its rise's share. The binding comes from the slab and the fragment calculated apart, each neutral and as it stands. Kicks are tried until one that takes it off and one that doesn't lie within 6%. That assumes that a stronger kick never does less, which can fail where the atom runs into others or can take them with it.", "limits": "This is one site and one direction, and counts only the first flight. What leaves is taken to be neutral, and the electrons stay in their lowest state that was found. Their total spin is free to change, which a real flight may be too quick for, and would then cost more. There are no vibrations, which would spread the threshold, and no spin–orbit coupling, which would lower it for a heavy open-shell atom. It isn't the ion energy at which sputtering begins, since an ion passes on only part of its energy, and that has to be turned outwards.", "check_against_measurements": "Three thresholds in r²SCAN were checked against electron-beam damage. A threshold's largest part is the energy to free an atom, which was checked by 24 elements' cohesive energies, without zero-point or spin–orbit terms. In r²SCAN those are a mean of 0.36 eV (6%) off, and the differences between elements 0.51 eV (25%), of which 94% have the right sign. The three thresholds meet the marks that were set beforehand, but those differences miss theirs, of 20%, so a comparison between elemental solids is rough. Ru's own cohesive energy is 6.36 eV, 5.7% under the measured one (Kittel, 2005). Its bonds to other elements weren't checked.", "slab": "Ru₆₄O₁₆, over 92 Å². The slab was cut from the bulk crystal, with 8 atomic layers. The lowest 2 are held at the bulk's places. The modified layer is the lowest, in r²SCAN+rVV10 in our DFT code, of those that learned potentials proposed after 23,085 trial structures. A plasma leaves a layer that is less ordered, and often thicker. Its lattice is r²SCAN+rVV10's, from our DFT code. Its free atoms were relaxed in r²SCAN in VASP, to a largest force of 0.04 eV/Å.", "threshold_in_r²SCAN": {"no_threshold": "The search was stopped unfinished, for want of computing time. A kick of 13.51 eV took the Ru off, as RuO₂. The threshold may be much lower."}, "the_kicked_atoms": {"about": "In r²SCAN, before the kick. Bonds are judged by distance, up to 1.25 times the covalent radii's sum, but none is counted between a compound's cations, and only one for an H on a non-metal. Bader's charges scatter by about 0.1 e between like atoms.", "kicked_mass_Da": 101.1, "depth_of_the_Ru_under_the_highest_atom_Å": 0.47, "bonds_to_the_rest_Å": {"Ru–Ru": [2.44, 2.65, 2.65, 3.23, 3.23, 3.58, 3.58], "Ru–O": [1.86, 1.86, 2.04, 2.04]}, "Bader_charges_e": {"the_kicked_Ru": 1.23, "mean_of_the_atoms_that_hold_it": {"O": -0.77, "Ru": 0.77}}}, "frozen_removal_energy": {"about": "The energy to take the kicked atoms far away with every atom frozen, theirs and the slab's, as single points on the r²SCAN structure. The slab and the free atoms are each neutral, and each the lowest that a few starting spins led to. The other methods start from r²SCAN's electronic states, and only rVV10 has long-range dispersion. Nothing relaxes, so it's more than a desorption energy.", "eV": {"r²SCAN": 10.52, "r²SCAN+rVV10": 10.87, "PBEsol": 11.87, "RPBE": 9.25}, "the_methods": "agree that it costs energy", "spread_eV": 2.62, "spread_%_of_r²SCAN's": 24.9, "moments_in_r²SCAN_μB": {"free Ru": 4, "the slab that is left": 3.98}, "note": "The slab that is left has 0.2 μB in PBEsol and 1.0 μB in RPBE."}, "trials_in_r²SCAN": [{"kick_eV": 13.51, "outcome": "RuO₂ leaves", "after_fs": 158, "steps_calculated": 66, "highest_rise_Å": 3.58, "kinetic_energy_along_the_normal_eV": 0.9, "binding_that_remains_eV": 0.04, "spare_eV": 0.78, "gained_by_changes_of_spin_state_eV": 0.22, "drift_of_the_total_energy_%_of_the_kick": 1.0}, {"kick_eV": 14.25, "outcome": "RuO₂ leaves", "after_fs": 215, "steps_calculated": 95, "highest_rise_Å": 3.66, "kinetic_energy_along_the_normal_eV": 0.59, "binding_that_remains_eV": 0.1, "spare_eV": 0.46, "gained_by_changes_of_spin_state_eV": 0.5, "drift_of_the_total_energy_%_of_the_kick": 0.6}, {"kick_eV": 15.03, "outcome": "Ru leaves", "after_fs": 200, "steps_calculated": 83, "highest_rise_Å": 5.2, "kinetic_energy_along_the_normal_eV": 1.09, "binding_that_remains_eV": 0.33, "spare_eV": 0.62, "gained_by_changes_of_spin_state_eV": 0.03, "drift_of_the_total_energy_%_of_the_kick": 0.9}], "tests_of_the_method": {"The frozen removal energy in r²SCAN on a shifted 3×4 mesh": {"eV": 10.5, "difference_eV": -0.03, "difference_%": -0.2}}, "structure": {"about": "In Å, with atoms counted from 0.", "cell": [[10.788, 0.0, 0.0], [0.0, 8.504, 0.0], [0.0, 0.0, 23.8]], "symbols": ["Ru", "Ru", "Ru", "Ru", "Ru", "Ru", "Ru", "Ru", "Ru", "Ru", "Ru", "Ru", "Ru", "Ru", "Ru", "Ru", "Ru", "Ru", "Ru", "Ru", "Ru", "Ru", "Ru", "Ru", "Ru", "Ru", "Ru", "Ru", "Ru", "Ru", "Ru", "Ru", "Ru", "Ru", "Ru", "Ru", "Ru", "Ru", "Ru", "Ru", "O", "Ru", "Ru", "Ru", "Ru", "Ru", "Ru", "Ru", "Ru", "Ru", "Ru", "Ru", "Ru", "Ru", "Ru", "Ru", "Ru", "Ru", "Ru", "Ru", "Ru", "Ru", "Ru", "Ru", "Ru", "O", "O", "O", "O", "O", "O", "O", "O", "O", "O", "O", "O", "O", "O", "O"], "positions": [[2.697, 1.063, 2.0], [2.697, 5.315, 2.0], [5.394, 1.063, 2.0], [5.394, 5.315, 2.0], [8.091, 1.063, 2.0], [8.091, 5.315, 2.0], [0.0, 1.063, 2.0], [0.0, 5.315, 2.0], [4.045, 3.189, 2.779], [4.045, 7.441, 2.779], [6.742, 3.189, 2.779], [6.742, 7.441, 2.779], [9.44, 3.189, 2.779], [9.44, 7.441, 2.779], [1.348, 3.189, 2.779], [1.348, 7.441, 2.779], [4.045, 1.059, 4.273], [4.044, 5.31, 4.29], [6.743, 1.059, 4.273], [6.744, 5.31, 4.29], [5.394, 3.199, 5.095], [5.394, 7.435, 5.07], [8.091, 3.196, 5.098], [8.091, 7.431, 5.068], [5.394, 1.055, 6.593], [5.394, 5.358, 6.658], [8.091, 1.041, 6.599], [8.091, 5.345, 6.683], [6.729, 3.148, 7.358], [6.735, 7.456, 7.434], [9.453, 3.148, 7.358], [9.447, 7.456, 7.434], [6.732, 1.106, 9.019], [6.795, 5.349, 9.064], [9.45, 1.106, 9.019], [9.386, 5.35, 9.064], [8.091, 5.56, 11.367], [8.091, 7.511, 9.9], [0.0, 3.909, 10.717], [0.0, 7.42, 9.913], [6.722, 3.225, 9.387], [9.439, 1.059, 4.273], [9.438, 5.31, 4.29], [12.137, 1.059, 4.273], [12.138, 5.31, 4.29], [10.788, 3.199, 5.095], [10.788, 7.435, 5.07], [13.485, 3.195, 5.098], [13.485, 7.431, 5.068], [10.788, 1.054, 6.593], [10.788, 5.358, 6.658], [13.485, 1.041, 6.599], [13.485, 5.345, 6.684], [12.123, 3.147, 7.358], [12.129, 7.456, 7.434], [14.847, 3.148, 7.358], [14.841, 7.456, 7.434], [12.126, 1.106, 9.019], [12.19, 5.35, 9.064], [14.844, 1.106, 9.019], [14.78, 5.35, 9.064], [13.485, 5.56, 11.366], [13.485, 7.511, 9.901], [5.394, 3.909, 10.717], [5.394, 7.42, 9.913], [9.46, 3.225, 9.387], [12.116, 3.225, 9.387], [0.0, 0.894, 10.467], [4.066, 3.225, 9.387], [9.393, -1.375, 11.352], [8.091, 9.428, 10.442], [12.183, 7.129, 11.352], [6.789, 7.129, 11.352], [16.182, 0.894, 10.467], [13.485, 0.924, 10.442], [14.787, 7.129, 11.352], [6.776, 4.33, 11.836], [14.8, 4.33, 11.836], [12.17, 4.33, 11.836], [-1.382, 4.33, 11.836]], "held_atoms": [0, 1, 2, 3, 4, 5, 6, 7, 8, 9, 10, 11, 12, 13, 14, 15], "kicked_atoms": [36], "direction_of_the_kick": [0, 0, 1], "moves_of_over_0.2_Å_by_the_end_of_the_trial_at_13.51_eV": {"Ru 36": [0.0, -1.19, 3.58], "Ru 37": [0.0, -0.26, 0.11], "Ru 38": [-0.26, 0.43, 0.27], "O 40": [0.15, 0.2, 0.36], "Ru 53": [-0.03, 0.05, 0.21], "Ru 55": [0.03, 0.05, 0.21], "Ru 63": [0.27, 0.43, 0.27], "O 65": [-0.15, 0.2, 0.36], "O 66": [-0.1, 0.16, 0.27], "O 68": [0.1, 0.16, 0.27], "O 69": [0.12, -0.26, -0.03], "O 72": [-0.12, -0.26, -0.03], "O 76": [-0.4, 0.75, 3.02], "O 77": [0.24, 0.39, 0.25], "O 78": [-0.24, 0.39, 0.25], "O 79": [0.4, 0.75, 3.02]}}, "run_times": ["r²SCAN relaxation in VASP (80 atoms): 2,179 s on 32 vCPUs (Intel Xeon).", "single point in VASP (r²SCAN), 7 runs (77 to 80 atoms): 349 to 7,718 s each on 32 vCPUs (AMD EPYC, Intel Xeon).", "single points of a free atom or molecule in VASP, in several spin states (r²SCAN), 3 runs (1 to 3 atoms): 266 to 631 s each on 16 vCPUs (AMD EPYC, Intel Xeon).", "a leg of a r²SCAN trajectory in VASP, 23 runs (80 atoms): 4,042 to 15,301 s each on 32 vCPUs (AMD EPYC, Intel Xeon).", "single points in VASP (r²SCAN, r²SCAN+rVV10, PBEsol, RPBE), 2 runs (79 to 80 atoms): 666 to 2,765 s each on 32 vCPUs (AMD EPYC, Intel Xeon).", "single points of a free atom or molecule in VASP, in several spin states (r²SCAN, r²SCAN+rVV10, PBEsol, RPBE) (1 atoms): 620 s on 16 vCPUs (AMD EPYC).", "r²SCAN single point in VASP, with Bader's charges by critic2 (80 atoms): 239 s on 32 vCPUs (AMD EPYC)."]}